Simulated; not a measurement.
{"material": "amorphous As₄₅Te₅₅", "family": "chalcogenide glasses", "design": {"Ge": 0, "As": 45, "Sb": 0, "Si": 0, "Ga": 0, "chalcogens": {"Te": 100}}, "nominal_atomic_percent": {"As": 45, "Te": 55.0}, "method": "A learned potential (a NEP fitted to r²SCAN-D3) cooled 16 melts of about 400 atoms from 1400 K at 0.5 K/ps in LAMMPS. The melts were cooled under 0.1 GPa, which was then released. The densities and neighbours are the potential's, at 300 K, over the 16 that stayed amorphous. The mean coordination counts an atom's neighbours, which lie within 1.18 times the sum of the covalent radii. The neighbours are counted in the same way. The rest are means over small cells, which the potential quenched faster. r²SCAN-D3 in the DFT code relaxed the atoms without spin, in a cell whose volume the potential had set, and HSE06 was run on the result. A gap lies between a cell's highest filled and lowest empty levels at Γ. The gap without tail states leaves about four orbitals per hundred atoms out of each band. The formation energy is from the elements' crystals, with no correction. The quench is many orders of magnitude faster than any real melt's, and the glass has no hydrogen or pores, so a deposited film may be denser or lighter. This composition may crystallise or unmix when it is really melted. In tests r²SCAN-D3 lowered the potential's resting cells by 20 to 75 meV/atom, so the potential's structures are approximate.", "check_against_measurements": {"summary": "This method's density was compared with 44 bulk chalcogenide glasses. It was 5% low on average and 12% low at worst, and a change between any two was off by 4.4% (root mean square). Between like glasses of one series it did no better than keeping the volume of an atom constant. The error follows the composition, for a reason that is unchecked. Ge–As–Se glasses with at most 25% Ge and at least 60% Se were 6 to 10% too light and GeS₂ 12%, while selenides with 33 to 40% Ge were within 2%, glasses with Ga within about 3%, and tellurides 0 to 5% too light. The number density is the same quantity over the known mean mass, so it has the same errors. No deposited film was compared, and nor was any gap, formation energy or coordination number.", "properties": {"density": {"bar": "met", "least_change_taken_as_resolved": "13%"}, "number density": {"bar": "met", "least_change_taken_as_resolved": "13%"}}}, "density_g_per_cm3": {"mean": 5.396, "standard_error": 0.006}, "atoms_per_nm3": {"mean": 31.275, "standard_error": 0.035}, "mean_coordination": {"mean": 2.623, "standard_error": 0.007}, "formation_energy_ev_per_atom": {"mean": 0.112, "standard_error": 0.002}, "r2scan_gap_ev": {"mean": 0.542, "standard_error": 0.085}, "r2scan_gap_without_tail_states_ev": {"mean": 0.98, "standard_error": 0.029}, "hse06_gap_ev": {"mean": 0.764, "standard_error": 0.108}, "hse06_gap_without_tail_states_ev": {"mean": 1.3, "standard_error": 0.036}, "each_glass_density_g_per_cm3": [5.373, 5.375, 5.394, 5.393, 5.389, 5.385, 5.4, 5.412, 5.371, 5.43, 5.375, 5.414, 5.43, 5.442, 5.393, 5.355], "neighbours": {"As": {"As": {"number": 1.557, "distance_angstrom": 2.514}, "Te": {"number": 1.508, "distance_angstrom": 2.685}}, "Te": {"As": {"number": 1.234, "distance_angstrom": 2.685}, "Te": {"number": 1.029, "distance_angstrom": 2.93}}}, "small_cells": {"asked": 6, "relaxed": 6, "with_hse06": 6, "whose_relaxation_ended_early": 0, "with_crystalline_order": 0}, "run_times": ["a learned potential's quench at 0.5 K/ps in LAMMPS, 4 melts to a run, 4 runs (400 atoms): 4,947 to 4,981 s each on 4 vCPUs (Intel Xeon).", "a learned potential's quench of 6 small cells in LAMMPS (80 atoms): 234 s on 4 vCPUs (AMD EPYC).", "r²SCAN-D3 relaxation, 6 runs (80 atoms): 118 to 449 s each on 16 vCPUs (AMD EPYC, Intel Xeon).", "r²SCAN-D3 single point, 6 runs (80 atoms): 11 to 20 s each on 16 vCPUs (AMD EPYC, Intel Xeon).", "HSE06 single point, 6 runs (80 atoms): 24 to 90 s each on 16 vCPUs (AMD EPYC, Intel Xeon)."]}